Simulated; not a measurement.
{"formula": "RbNaMnCl4", "space_group": "P2_1/m", "property": "refractive index and optical absorption", "method": {"name": "r²SCAN+U+rVV10 by independent particles, moved to HSE06's gap, without excitons, local fields, phonons or spin–orbit coupling", "program": "dft", "known_error": "We have no test on magnets, and in our tests on 54 other crystals with direct gaps over 1.2 eV, it missed the refractive index measured below the gap by 3% on average."}, "notes": ["In a magnet one shift for all transitions is crude, and those within an ion's own shell, which colour many such crystals, are missing.", "The onsets share the error of HSE06's gap. We have no test on such salts of divalent manganese, and in our tests on ten ionic halides without moments, to which it gave 4 to 6 eV, HSE06 was 1.1 to 2.6 eV narrower than the measured band gap.", "The remaining notes are on the crystal's structure and ground state.", "In our tests on five chlorides and bromides, the gap in r²SCAN with a U was up to 1.5 eV too narrow.", "r²SCAN+U+rVV10 can choose the wrong magnetic order, or give one to a crystal that really has none."], "structure": {"cell": {"a": 6.776, "b": 6.932, "c": 8.673, "beta": 107.19}, "sites": [["Rb", "2e", 0.239, 0.25, 0.0523], ["Na", "2e", 0.2127, 0.25, 0.5527], ["Mn", "2e", 0.7618, 0.25, 0.6671], ["Cl", "2e", 0.5264, 0.25, 0.4099], ["Cl", "2e", 0.5819, 0.25, 0.8608], ["Cl", "4f", -0.0072, 0.496, 0.2843]], "relaxed_in": "r²SCAN+U+rVV10 (U = 1.7 eV on Mn)", "starting_structure": "a calculated one from the Alexandria database"}, "values": {"refractive_index_at_long_wavelengths": 1.63, "electronic_permittivity": 2.65, "refractive_index_at_589_nm": 1.65, "refractive_index_at_589_nm_by_polarisation": {"along b": 1.64, "at 22° from c": 1.65, "at 40° from a": 1.66}, "birefringence_at_long_wavelengths": 0.021, "birefringence_at_589_nm": 0.022, "abbe_number": 43, "onset_of_direct_absorption_at_1_per_μm_eV": 5.64, "onset_above_band_gap_eV": 0.39, "onset_of_direct_absorption_at_10_per_μm_eV": 6.56, "direct_absorption_at_589_nm_per_μm": 0, "efficiency_of_an_ideal_solar_cell_0.5_μm_thick_by_direct_absorption_percent": 0.0}, "ground_state": {"method": "r²SCAN+U+rVV10", "program": "dft", "energy_above_hull_meV_per_atom": 78, "magnetic_order": "antiferromagnetic"}, "notes_on_the_results": {"notes": ["Every transition is moved up by 0.74 eV, which makes the least direct gap 5.26 eV, as in HSE06. That is also its band gap, to within 0.02 eV.", "The transition across r²SCAN+U+rVV10's least direct gap, at Γ, is weak: its Kane energy 2|p|²/m is 0.59 eV, as a mean over polarisations. The first transition at that point whose mean Kane energy is 1 eV or more lies 1.74 eV higher.", "Direct absorption that is under 1 per μm, but can still matter in a thick piece, begins at the least direct gap of 5.26 eV.", "Some polarisation reaches 1 per μm at 5.31 eV, and at 5.74 eV all of them do, a spread of 0.42 eV. The first polarisation lies along b and the last nearly perpendicular to the bc plane, 90° apart. In between, the strongest absorption falls back to 1.7 per μm, at 5.60 eV.", "Up to 12 eV, the mean ε₂, smoothed by 0.1 eV, has peaks of 2.4 at 7.1 eV, 3.5 at 9.2 eV and 3.4 at 10.7 eV."]}, "run_times": {"this_property": ["HSE06 single point with band energies (14 atoms, 18 k-points, bands at 7 k-points, spin-polarised): 51 s on 16 vCPUs (Intel Xeon).", "r²SCAN+U+rVV10 single point with independent-particle optics (14 atoms, 96 k-points, 141 bands, k·p interpolation between the k-points, spin-polarised): 43 s on 16 vCPUs (AMD EPYC).", "r²SCAN+U+rVV10 single point with independent-particle optics (14 atoms, 96 k-points, 1 k-point for the optics, 49 empty bands, spin-polarised): 94 s on 16 vCPUs (Intel Xeon).", "Together these used 50 vCPU-minutes."]}}